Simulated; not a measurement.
{"formula": "Cs2AgLuBr6", "space_group": "Fm-3m", "property": "band gap", "method": {"name": "HSE06, without phonons or spin–orbit coupling, but for the values that name the coupling", "program": "dft"}, "values": {"band_gap_eV": 4.38, "gap_type": "indirect", "valence_top_at": "L", "conduction_bottom_at": "Γ", "least_direct_gap_eV": 4.83, "least_direct_gap_at": "Γ", "band_gap_with_spin_orbit_eV": 4.28}, "structure": {"cell": {"a": 11.064}, "sites": [["Cs", "8c", 0.25, 0.25, 0.25], ["Ag", "4a", 0, 0, 0], ["Lu", "4b", 0.5, 0.5, 0.5], ["Br", "24e", 0.2542, 0, 0]], "relaxed_in": "r²SCAN+rVV10", "starting_structure": "a guess, made by putting other elements into another crystal's structure, and relaxing or resizing it with learned potentials"}, "ground_state": {"method": "r²SCAN+rVV10", "program": "dft", "energy_above_hull_meV_per_atom": 0, "band_gap_eV": 3.62, "magnetic_order": "none"}, "notes_on_the_results": {"notes": ["The gap with spin–orbit coupling is HSE06's, less the 0.10 eV that the coupling takes from the gap in r²SCAN on this structure."], "on_the_method": {"known_error": "In our tests on ten ionic halides to which it gave 4 to 6 eV, HSE06 was 1.1 to 2.6 eV narrower than the measured band gap."}}, "run_times": {"this_property": ["HSE06 single point with band energies (10 atoms, 16 k-points, bands at 3 k-points): 7 s on 16 vCPUs (AMD EPYC).", "r²SCAN single point, 2 runs (10 atoms): 9 s (3×3×3 k-mesh) and 12 s (5×5×5 k-mesh) on 4 vCPUs (Intel Xeon).", "r²SCAN single point with band energies, 3 runs (10 atoms, 3×3×3 k-mesh): from 8 s (bands at 21 k-points) to 12 s (bands at 15 k-points) on 4 vCPUs, summing to 31 s.", "r²SCAN+SOC single point with band energies (10 atoms, 3×3×3 k-mesh, with a search for the band edges over many further k-points): 4 s on 16 vCPUs (AMD EPYC).", "Together these used 6.4 vCPU-minutes.", "Of these, the runs added for a study of the band edges with spin–orbit coupling (methods run: r²SCAN, r²SCAN+SOC) used 4.5 vCPU-minutes.", "A calculation may also rest on runs that weren't added for it."]}}